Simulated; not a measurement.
{"formula": "C18H14I2N2O2", "space_group": "P-1", "property": "electric field gradients and quadrupole couplings", "method": {"name": "r²SCAN+rVV10", "program": "dft", "known_error": "In our tests on 74 crystals, 83 quadrupole couplings of various elements lay typically 10% from the measured ones, and within 25% four times in five, though small ones can be far off."}, "notes": ["The gradients are for atoms at rest. Vzz is the tensor's principal value of largest size. A coupling is the size of eQVzz/h, for the isotope's tabulated quadrupole moment Q (Stone, IAEA, INDC(NDS)-0833, 2021). A site's number counts its element's sites in the structure's order.", "Spin–orbit coupling is left out, which can move the gradients at and beside I. In our tests it moved some heavy elements' by next to nothing, and Bi's in Bi₂Se₃ by over half.", "Our tests had no ²H, and no ¹⁴N in a molecule. Where water or a CH₃, NH₃ or NH₄ group turns, a measured coupling is an average, and can be far smaller."], "caution": "The crystal's structure or ground state is in some doubt; see the notes after the results.", "values": {"sites": {"C1": {"Vzz_1e21_V_per_m2": 2.89, "asymmetry": 0.14}, "C2": {"Vzz_1e21_V_per_m2": 3.52, "asymmetry": 0.23}, "C3": {"Vzz_1e21_V_per_m2": 2.87, "asymmetry": 0.1}, "C4": {"Vzz_1e21_V_per_m2": 2.71, "asymmetry": 0.51}, "C5": {"Vzz_1e21_V_per_m2": 2.48, "asymmetry": 0.22}, "C6": {"Vzz_1e21_V_per_m2": 3.31, "asymmetry": 0.7}, "C7": {"Vzz_1e21_V_per_m2": 2.95, "asymmetry": 0.46}, "C8": {"Vzz_1e21_V_per_m2": 2.87, "asymmetry": 0.72}, "C9": {"Vzz_1e21_V_per_m2": 3.05, "asymmetry": 0.45}, "C10": {"Vzz_1e21_V_per_m2": -2.95, "asymmetry": 0.28}, "C11": {"Vzz_1e21_V_per_m2": 3.15, "asymmetry": 0.4}, "C12": {"Vzz_1e21_V_per_m2": 3.51, "asymmetry": 0.21}, "C13": {"Vzz_1e21_V_per_m2": 2.93, "asymmetry": 0.12}, "C14": {"Vzz_1e21_V_per_m2": 0.59, "asymmetry": 0.15}, "C15": {"Vzz_1e21_V_per_m2": -2.87, "asymmetry": 0.31}, "C16": {"Vzz_1e21_V_per_m2": 2.84, "asymmetry": 0.07}, "C17": {"Vzz_1e21_V_per_m2": 2.93, "asymmetry": 0.68}, "C18": {"Vzz_1e21_V_per_m2": 2.99, "asymmetry": 0.68}, "H1": {"Vzz_1e21_V_per_m2": 2.82, "asymmetry": 0.07, "isotope": "2H", "quadrupole_coupling_size_MHz": 0.195, "highest_NQR_line_MHz": 0.15}, "H2": {"Vzz_1e21_V_per_m2": 2.87, "asymmetry": 0.07, "isotope": "2H", "quadrupole_coupling_size_MHz": 0.199, "highest_NQR_line_MHz": 0.152}, "H3": {"Vzz_1e21_V_per_m2": 2.84, "asymmetry": 0.07, "isotope": "2H", "quadrupole_coupling_size_MHz": 0.196, "highest_NQR_line_MHz": 0.15}, "H4": {"Vzz_1e21_V_per_m2": 2.81, "asymmetry": 0.08, "isotope": "2H", "quadrupole_coupling_size_MHz": 0.194, "highest_NQR_line_MHz": 0.15}, "H5": {"Vzz_1e21_V_per_m2": 2.77, "asymmetry": 0.08, "isotope": "2H", "quadrupole_coupling_size_MHz": 0.192, "highest_NQR_line_MHz": 0.148}, "H6": {"Vzz_1e21_V_per_m2": 2.78, "asymmetry": 0.08, "isotope": "2H", "quadrupole_coupling_size_MHz": 0.192, "highest_NQR_line_MHz": 0.148}, "H7": {"Vzz_1e21_V_per_m2": 2.83, "asymmetry": 0.07, "isotope": "2H", "quadrupole_coupling_size_MHz": 0.195, "highest_NQR_line_MHz": 0.15}, "H8": {"Vzz_1e21_V_per_m2": 2.32, "asymmetry": 0.19, "isotope": "2H", "quadrupole_coupling_size_MHz": 0.161, "highest_NQR_line_MHz": 0.128}, "H9": {"Vzz_1e21_V_per_m2": 2.84, "asymmetry": 0.07, "isotope": "2H", "quadrupole_coupling_size_MHz": 0.196, "highest_NQR_line_MHz": 0.151}, "H10": {"Vzz_1e21_V_per_m2": 1.81, "asymmetry": 0.2, "isotope": "2H", "quadrupole_coupling_size_MHz": 0.125, "highest_NQR_line_MHz": 0.1}, "H11": {"Vzz_1e21_V_per_m2": 2.8, "asymmetry": 0.07, "isotope": "2H", "quadrupole_coupling_size_MHz": 0.194, "highest_NQR_line_MHz": 0.149}, "H12": {"Vzz_1e21_V_per_m2": 2.86, "asymmetry": 0.07, "isotope": "2H", "quadrupole_coupling_size_MHz": 0.198, "highest_NQR_line_MHz": 0.152}, "H13": {"Vzz_1e21_V_per_m2": 2.92, "asymmetry": 0.11, "isotope": "2H", "quadrupole_coupling_size_MHz": 0.202, "highest_NQR_line_MHz": 0.157}, "H14": {"Vzz_1e21_V_per_m2": 2.78, "asymmetry": 0.07, "isotope": "2H", "quadrupole_coupling_size_MHz": 0.192, "highest_NQR_line_MHz": 0.148}, "O1": {"Vzz_1e21_V_per_m2": 14.6, "asymmetry": 0.5, "isotope": "17O", "quadrupole_coupling_size_MHz": 9.05, "highest_NQR_line_MHz": 2.6}, "O2": {"Vzz_1e21_V_per_m2": 14.2, "asymmetry": 0.4, "isotope": "17O", "quadrupole_coupling_size_MHz": 8.81, "highest_NQR_line_MHz": 2.57}, "N1": {"Vzz_1e21_V_per_m2": -7.91, "asymmetry": 0.2, "isotope": "14N", "quadrupole_coupling_size_MHz": 3.91, "highest_NQR_line_MHz": 3.13}, "N2": {"Vzz_1e21_V_per_m2": -8.16, "asymmetry": 0.22, "isotope": "14N", "quadrupole_coupling_size_MHz": 4.03, "highest_NQR_line_MHz": 3.25}, "I1": {"Vzz_1e21_V_per_m2": 111, "asymmetry": 0.06, "Vzz_axis": "towards a neighbouring C", "isotope": "127I", "quadrupole_coupling_size_MHz": 1844, "highest_NQR_line_MHz": 553}, "I2": {"Vzz_1e21_V_per_m2": 106, "asymmetry": 0.08, "Vzz_axis": "towards a neighbouring C", "isotope": "127I", "quadrupole_coupling_size_MHz": 1766, "highest_NQR_line_MHz": 529}}}, "structure": {"cell": {"a": 9.167, "b": 10.327, "c": 10.818, "alpha": 73, "beta": 69.93, "gamma": 64.32}, "sites": [["C", "2i", 0.0052, 0.2541, 0.2273], ["C", "2i", 0.0275, 0.6186, 0.7293], ["C", "2i", 0.0639, 0.4686, 0.1898], ["C", "2i", 0.0726, 0.8554, 0.2052], ["C", "2i", 0.1108, 0.8853, 0.3047], ["C", "2i", 0.1274, 0.217, 0.1116], ["C", "2i", 0.1532, 0.5827, 0.606], ["C", "2i", 0.183, 0.4233, 0.0759], ["C", "2i", 0.183, 0.4733, 0.546], ["C", "2i", 0.1986, 0.8046, 0.0926], ["C", "2i", 0.2732, 0.8688, 0.2925], ["C", "2i", 0.3156, 0.4296, 0.4281], ["C", "2i", 0.3314, 0.3128, 0.3773], ["C", "2i", 0.3619, 0.7877, 0.0828], ["C", "2i", 0.4022, 0.8187, 0.1816], ["C", "2i", 0.4354, 0.4935, 0.3631], ["C", "2i", 0.4404, 0.5598, 0.7462], ["C", "2i", 0.461, 0.266, 0.2682], ["H", "2i", 0.0129, 0.9232, 0.3916], ["H", "2i", 0.043, 0.5709, 0.2138], ["H", "2i", 0.0643, 0.8158, 0.7158], ["H", "2i", 0.1065, 0.4072, 0.5885], ["H", "2i", 0.1547, 0.1188, 0.0763], ["H", "2i", 0.2265, 0.6515, 0.5621], ["H", "2i", 0.2561, 0.4888, 0.0135], ["H", "2i", 0.2614, 0.7395, 0.9238], ["H", "2i", 0.244, 0.2575, 0.4242], ["H", "2i", 0.3579, 0.241, 0.9084], ["H", "2i", 0.3468, 0.5111, 0.7968], ["H", "2i", 0.434, 0.5833, 0.3964], ["H", "2i", 0.4605, 0.747, -0.0027], ["H", "2i", 0.4753, 0.1742, 0.2293], ["O", "2i", 0.1599, 0.7731, -0.0005], ["O", "2i", 0.4422, 0.2013, 0.824], ["N", "2i", 0.2165, 0.2993, 0.037], ["N", "2i", 0.4256, 0.6718, 0.7942], ["I", "2i", 0.175, 0.1138, 0.7763], ["I", "2i", 0.3281, 0.9189, 0.4418]], "relaxed_in": "r²SCAN+rVV10", "starting_structure": "a measured one from the Crystallography Open Database"}, "ground_state": {"method": "r²SCAN+rVV10", "program": "dft", "energy_above_hull_meV_per_atom": 285, "magnetic_order": "none"}, "notes_on_the_results": {"notes": ["By Löwdin's projections, I1's p orbital along the axis of Vzz holds 1.09 electrons, and the two across it 1.94 each on average; I2's p orbital along the axis of Vzz holds 1.12 electrons, and the two across it 1.94 each on average. These counts move charge from anions to cations, so they compare only between sites with like neighbours, and to about 0.03 electron. In our tests such counts followed large changes of a gradient, but not always those of about 10%.", "The remaining notes are on the crystal's structure and ground state.", "Its volume ends 7% smaller than in the measured structure from which it began. The calculation leaves out thermal and zero-point expansion.", "In our tests on crystals of molecules, so narrow a gap in r²SCAN+rVV10 was typically 25 to 40% narrower than HSE06's, which may itself be too narrow."]}, "run_times": {"this_property": ["r²SCAN+rVV10 single point with electric field gradients (76 atoms, 48 k-points): 87 s on 16 vCPUs (Intel Xeon).", "r²SCAN+rVV10 single point (76 atoms, 48 k-points): 85 s on 16 vCPUs (Intel Xeon).", "Together these used 46 vCPU-minutes."]}}